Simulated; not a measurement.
{"formula": "FeZrSbO6", "space_group": "P312", "property": "electric field gradients and quadrupole couplings", "method": {"name": "r²SCAN+U (U = 2.5 eV on Fe)", "program": "dft", "known_error": "In our tests on 74 crystals, none a known magnet or with a U, 83 quadrupole couplings lay typically 10% from the measured ones, but small ones can be far off, and in four salts with nearly degenerate d orbitals Fe's Mössbauer splittings were mostly 1.6 to 3 times too large."}, "notes": ["The gradients are for atoms at rest. Vzz is the tensor's principal value of largest size. A coupling is the size of eQVzz/h, for the isotope's tabulated quadrupole moment Q (Stone, IAEA, INDC(NDS)-0833, 2021).", "Spin–orbit coupling is left out, which can move the gradients at and beside Sb. In our tests it moved some heavy elements' by next to nothing, and Bi's in Bi₂Se₃ by over half.", "The gradients are those of the magnetic state, whose order, uneven filling of the orbitals or slight distortion can give a site a gradient or an asymmetry that the structure's symmetry forbids. Where it makes a site's atoms differ, the largest is given. An NQR line leaves out the hyperfine field of that order, which would split it.", "The remaining notes are on the crystal's structure and ground state.", "In our tests on oxides, the gap in r²SCAN with a U missed measured ones by 0.5 eV on average, and was about as often too wide as too narrow.", "r²SCAN+U can choose the wrong magnetic order, or give one to a crystal that really has none."], "caution": "Some of these results are doubtful; see the notes after them.", "structure": {"cell": {"a": 5.119, "c": 4.589}, "sites": [["Fe", "1a", 0, 0, 0], ["Zr", "1d", "1/3", "2/3", 0.5], ["Sb", "1e", "2/3", "1/3", 0], ["O", "6l", 0.3395, 0.011, 0.2357]], "relaxed_in": "r²SCAN+U (U = 2.5 eV on Fe)", "starting_structure": "a calculated one, made by putting other elements into a structure from the Materials Project or the Crystallography Open Database and relaxing it with the learned potential PET-OMat"}, "values": {"sites": {"Fe": {"Vzz_1e21_V_per_m2": 1.93, "asymmetry": 0.0}, "Zr": {"Vzz_1e21_V_per_m2": -1.39, "asymmetry": 0.0, "isotope": "91Zr", "quadrupole_coupling_size_MHz": 5.91, "highest_NQR_line_MHz": 1.77}, "Sb": {"Vzz_1e21_V_per_m2": 2.71, "asymmetry": 0.0, "Vzz_axis": "along c", "isotope": "121Sb", "quadrupole_coupling_size_MHz": 35.6, "highest_NQR_line_MHz": 10.7}, "O": {"Vzz_1e21_V_per_m2": -7.26, "asymmetry": 0.93, "isotope": "17O", "quadrupole_coupling_size_MHz": 4.49, "highest_NQR_line_MHz": 1.2}}}, "ground_state": {"method": "r²SCAN+U", "program": "dft", "energy_above_hull_meV_per_atom": 53, "magnetic_order": "antiferromagnetic"}, "notes_on_the_results": {"notes": ["By Löwdin's projections, Sb's p orbital along the axis of Vzz holds 0.58 electrons, and the two across it 0.60 each on average. These counts move charge from anions to cations, so they compare only between sites with like neighbours, and to about 0.03 electron. In our tests an imbalance of under 0.2 electron followed the gradient poorly.", "Where the asymmetry is near 1, Vzz's sign and axis say little."]}, "run_times": {"this_property": ["r²SCAN+U single point with electric field gradients (18 atoms, 256 k-points, spin-polarised): 15 s on 16 vCPUs (AMD EPYC).", "r²SCAN+U single point (18 atoms, 256 k-points, spin-polarised): 18 s on 16 vCPUs (AMD EPYC).", "Together these used 8.8 vCPU-minutes."]}}